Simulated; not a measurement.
{"formula": "Sr4Au9Al13", "space_group": "P-6m2", "property": "Mössbauer parameters", "of": {"nucleus": "197Au"}, "method": {"name": "r²SCAN", "program": "dft", "known_error": "Those of linear gold(I) were 11 to 38% too small, and those of square-planar gold(III) up to 1.9 mm/s off, most of all where the measured one is near zero."}, "notes": ["Spin–orbit coupling is left out, which can move the gradients at and beside Au. In our tests it moved some heavy elements' by next to nothing, and Bi's in Bi₂Se₃ by over half.", "The line was fitted to shifts from −1.47 to +2.45 mm/s, so one outside that range may be further off."], "caution": "Some of these results are doubtful; see the notes after them.", "structure": {"cell": {"a": 11.806, "c": 4.284}, "sites": [["Sr", "1a", 0, 0, 0], ["Sr", "3k", 0.4623, 0.5377, 0.5], ["Au", "3j", 0.2081, 0.7919, 0], ["Au", "3j", 0.5818, 0.4182, 0], ["Au", "3k", 0.874, 0.126, 0.5], ["Al", "1c", "1/3", "2/3", 0], ["Al", "3k", 0.134, 0.866, 0.5], ["Al", "3k", 0.7479, 0.2521, 0.5], ["Al", "6l", 0.3223, 0.0438, 0]], "relaxed_in": "r²SCAN", "starting_structure": "a guess, made by putting other elements into another crystal's structure, and relaxing or resizing it with learned potentials"}, "values": {"sites": {"Au1": {"isomer_shift_mm_per_s": null, "quadrupole_splitting_mm_per_s": -1.03, "Vzz_1e21_V_per_m2": -9.17, "asymmetry": 0.6, "Vzz_axis": "at right angles to c (towards a neighbouring Al)"}, "Au2": {"isomer_shift_mm_per_s": null, "quadrupole_splitting_mm_per_s": 0.64, "Vzz_1e21_V_per_m2": 5.83, "asymmetry": 0.49, "Vzz_axis": "at right angles to c"}, "Au3": {"isomer_shift_mm_per_s": null, "quadrupole_splitting_mm_per_s": -1.14, "Vzz_1e21_V_per_m2": -10.7, "asymmetry": 0.07, "Vzz_axis": "along c"}}}, "ground_state": {"method": "r²SCAN", "program": "dft", "energy_above_hull_meV_per_atom": 0, "magnetic_order": "none"}, "notes_on_the_results": {"notes": ["The parameters are for atoms at rest. Velocities are for the γ ray of 77.3 keV. The splitting has the sign of eQVzz, for the ground level's tabulated quadrupole moment Q of +547 mb (Stone, IAEA, INDC(NDS)-0833, 2021). A site's number counts its element's sites in the structure's order.", "At Au1 the isomer shift comes out as +5.58 mm/s.", "At Au1, a coarser mesh of k-points changes the quadrupole splitting by 0.17 mm/s.", "At Au2 the isomer shift comes out as +4.76 mm/s.", "At Au2, a coarser mesh of k-points changes the quadrupole splitting by 0.12 mm/s.", "At Au3 the isomer shift comes out as +5.35 mm/s.", "At Au3, a coarser mesh of k-points changes the quadrupole splitting by 0.07 mm/s.", "By Löwdin's projections in the DFT code, Au1's d orbitals hold 9.54 electrons, and dxy + dx²−y² − (dxz + dyz)/2 − dz² is +0.02, with z along the axis of Vzz; Au2's d orbitals hold 9.58 electrons, and dxy + dx²−y² − (dxz + dyz)/2 − dz² is −0.05, with z along the axis of Vzz; Au3's d orbitals hold 9.52 electrons, and dxy + dx²−y² − (dxz + dyz)/2 − dz² is +0.02, with z along the axis of Vzz. These counts move charge from anions to cations, so they compare only between sites with like neighbours, and to about 0.03 electron. A positive imbalance makes Vzz more positive, but uneven p orbitals, which aren't counted, often outweigh it.", "The isomer shift is against a source in Pt, from the density at the nucleus by a straight line that is fitted to the measured shifts of 12 sites. It misses those by nearly a fifth of their range, so the shift isn't given as a value."]}, "run_times": {"this_property": ["r²SCAN single point with electric field gradients (26 atoms, 300 k-points): 77 s on 4 vCPUs (Intel Xeon).", "r²SCAN single point with electric field gradients on a coarser k-mesh as a check (26 atoms, 160 k-points): 44 s on 4 vCPUs (Intel Xeon).", "r²SCAN single point (26 atoms, 300 k-points): 91 s on 16 vCPUs (Intel Xeon).", "Together these used 32 vCPU-minutes."]}}